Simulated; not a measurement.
{"formula": "C9H12N2O7S", "space_group": "P-1", "property": "spin–orbit splittings at the band edges", "method": {"name": "r²SCAN with spin–orbit coupling", "program": "dft", "known_error": "In our tests on 11 semiconductors with no atom heavier than tellurium, r²SCAN's split-off energies were typically 5% under the measured ones (in Carrier and Wei, arXiv:cond-mat/0403409), while its gaps are usually too narrow, and its spin splittings have had only one test against measurement (Sakano et al., arXiv:1205.3005)."}, "notes": ["The bands, and so the gap, were made self-consistent with spin–orbit coupling, with no atom moved.", "The crystal has an inversion, which with time reversal keeps every level twofold, so no band's spins are split.", "Coordinates of k are in the reciprocal axes of the conventional cell.", "The remaining notes are on the crystal's structure and ground state.", "In a crystal of molecules, the gap in r²SCAN+rVV10 was typically 35 to 45% narrower than by G₀W₀ in our tests."], "structure": {"cell": {"a": 7.983, "b": 8.431, "c": 9.442, "alpha": 66.08, "beta": 83.91, "gamma": 78.08}, "sites": [["C", "2i", -0.0075, 0.2436, 0.0911], ["C", "2i", 0.0439, 0.8898, 0.7714], ["C", "2i", 0.0924, 0.7214, 0.0437], ["C", "2i", 0.1632, 0.9928, 0.7671], ["C", "2i", 0.2066, 0.8299, 0.0409], ["C", "2i", 0.2397, 0.9661, 0.9014], ["C", "2i", 0.2942, 0.7934, 0.1826], ["C", "2i", 0.3533, 0.6456, 0.6228], ["C", "2i", 0.4206, 0.5861, 0.7833], ["H", "2i", 0.0213, 0.0859, 0.3328], ["H", "2i", 0.0838, 0.325, 0.0854], ["H", "2i", 0.135, 0.579, 0.2545], ["H", "2i", 0.1277, 0.6153, 0.5479], ["H", "2i", 0.1557, 0.5146, 0.7383], ["H", "2i", 0.2692, 0.4282, 0.6233], ["H", "2i", 0.3036, 0.7871, 0.5744], ["H", "2i", 0.3285, 0.0474, 0.9006], ["H", "2i", 0.4145, 0.3695, 0.095], ["H", "2i", 0.416, 0.2361, 0.2963], ["H", "2i", 0.4561, 0.62, 0.5456], ["H", "2i", 0.456, 0.8695, 0.2644], ["O", "2i", 0.0617, 0.5848, 0.173], ["O", "2i", 0.0709, 0.2992, 0.5433], ["O", "2i", 0.264, 0.072, 0.4783], ["O", "2i", 0.2847, 0.6611, 0.3025], ["O", "2i", 0.3641, 0.217, 0.6225], ["O", "2i", 0.3632, 0.466, 0.8922], ["O", "2i", 0.3849, 0.9124, 0.1719], ["N", "2i", 0.2178, 0.5468, 0.6323], ["N", "2i", 0.4609, 0.3315, 0.2032], ["S", "2i", 0.2181, 0.1553, 0.5889]], "relaxed_in": "r²SCAN+rVV10", "starting_structure": "a measured one from the Crystallography Open Database"}, "values": {"r²SCAN_gap_without_the_coupling_eV": 3.23, "r²SCAN_gap_with_the_coupling_eV": 3.23, "valence_top_at": "zone-boundary point k = (0.5, 0, 0)", "conduction_bottom_at": "zone-boundary point k = (0, 0.5, 0.5)", "valence_spin_splitting_meV": 0, "valence_spin_splitting_coefficient_α_eV_Å": 0, "conduction_spin_splitting_meV": 0, "conduction_spin_splitting_coefficient_α_eV_Å": 0}, "ground_state": {"method": "r²SCAN+rVV10", "program": "dft", "energy_above_hull_meV_per_atom": 153, "magnetic_order": "none"}, "notes_on_the_results": {"notes": ["Without the coupling, neither edge is a threefold level that lies clear of the other bands, so no split-off energy is given.", "The remaining notes are on the crystal's structure and ground state.", "Its volume ends 6% smaller than in the measured structure from which it began. The calculation leaves out thermal and zero-point expansion."]}, "run_times": {"this_property": ["r²SCAN single point, 2 runs (62 atoms): 7 s (3×3×3 k-mesh) and 19 s (80 k-points) on 16 vCPUs (AMD EPYC).", "r²SCAN single point with band energies, 3 runs (62 atoms, 3×3×3 k-mesh): from 11 s (bands at 15 k-points) to 57 s (bands at 67 k-points) on 16 vCPUs, summing to 90 s.", "r²SCAN+SOC single point with band energies (62 atoms, 3×3×3 k-mesh, with a search for the band edges over many further k-points): 31 s on 16 vCPUs (AMD EPYC).", "Together these used 39 vCPU-minutes."]}}